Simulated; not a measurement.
{"formula": "C8H6Br2Cl2CuN4", "space_group": "P2_1/c", "property": "orbital make-up of the electronic states", "method": {"name": "r²SCAN+rVV10, with Löwdin's projections of the states", "program": "our DFT code", "known_error": "In our tests on 61 crystals, our DFT code and VASP agreed within 0.05 eV on a centre and 1 point on a share nine times in ten, but another choice of orbitals often changes a share by 10 to 60% of itself, and typically moves a centre by 0.1 eV, or by 0.3 for an early metal's d and 0.7 for a metal's p."}, "notes": ["Our DFT code projects the states on free atoms' orbitals, made orthogonal by Löwdin's method, and our own script averages over energy, so counts and shares are approximate.", "A shell's centre is the mean energy of the middle 80% of its filled states, over all its element's atoms, and its marks are the means around their 10% and 90% points. Its count includes its share of the bonds, so a formally empty shell has one too.", "What a shell has below the lowest energy that is counted, as in the 2s bands of N, O and F, is left out, so its count can be short.", "Energies are from the valence-band top, and states are counted down to −12 eV. A shell may have gaps between its marks, so its centre is a mean and needn't be a level. Weight in a distant band can pull a mark far out, and the centre too.", "The shares of the highest filled and the lowest empty state are means over any states that are degenerate with them. Those within 0.3 eV can differ, since a flatter band nearby can outweigh that state.", "The rest of the states lies in shells that aren't named, such as most elements' outer s, or in no orbital, as between the atoms. Most metals' empty p shells aren't projected on, so their neighbours' counts and shares take in part of that weight.", "These states are calculated without spin–orbit coupling, which would split Br 4p.", "The remaining notes are on the crystal's structure and ground state.", "r²SCAN binds monovalent Cu in halides too weakly against divalent Cu and the metal, by 0.3 to 0.5 eV for each Cu atom in our tests against measurement. So it makes the real CuCl, CuBr and CuI unstable, and halides with less Cu too stable.", "Without a U, the gap in r²SCAN+rVV10 of a compound with moments on an open d shell can be several times too narrow.", "r²SCAN+rVV10 can choose the wrong magnetic order, or give one to a crystal that really has none."], "values": {"filled_shells": {"Cu 3d": {"electrons_per_atom": 9.4, "centre_eV": -2.34, "lower_mark_eV": -4.0, "upper_mark_eV": -0.9}, "C 2p": {"electrons_per_atom": 2.4, "centre_eV": -5.94, "lower_mark_eV": -9.4, "upper_mark_eV": -1.8}, "N 2p": {"electrons_per_atom": 3.4, "centre_eV": -5.13, "lower_mark_eV": -9.8, "upper_mark_eV": -1.8}, "H 1s": {"electrons_per_atom": 0.6, "centre_eV": -6.6, "lower_mark_eV": -9.1, "upper_mark_eV": -4.2}, "Br 4p": {"electrons_per_atom": 5.6, "centre_eV": -1.51, "lower_mark_eV": -3.4, "upper_mark_eV": -0.5}, "Cl 3p": {"electrons_per_atom": 5.0, "centre_eV": -3.81, "lower_mark_eV": -7.2, "upper_mark_eV": -2.0}}, "shares_within_0.3_eV_of_the_valence_band_top_percent": {"Br 4p": 54, "Cu 3d": 26, "N 2p": 10, "C 2p": 3, "H 1s": 1, "Cl 3p": 1, "the rest": 5}, "shares_within_0.3_eV_of_the_conduction_band_bottom_percent": {"Cu 3d": 49, "Br 4p": 28, "N 2p": 11, "C 2p": 2, "H 1s": 1, "Cl 3p": 1, "the rest": 7}, "shares_of_the_highest_filled_state_percent": {"Br 4p": 66, "Cu 3d": 20, "N 2p": 7, "C 2p": 3, "Cl 3p": 1, "H 1s": 1, "the rest": 3}, "shares_of_the_lowest_empty_state_percent": {"Cu 3d": 52, "Br 4p": 26, "N 2p": 11, "C 2p": 2, "H 1s": 1, "Cl 3p": 1, "the rest": 7}}, "structure": {"cell": {"a": 3.821, "b": 9.99, "c": 15.998, "beta": 97.86}, "sites": [["Cu", "2a", 0, 0, 0], ["C", "4e", 0.0057, 0.1236, 0.8322], ["C", "4e", 0.0133, 0.7279, 0.7257], ["C", "4e", 0.14, 0.7296, 0.0674], ["C", "4e", 0.1698, 0.6294, 0.1285], ["N", "4e", 0.0523, 0.6468, 0.5883], ["N", "4e", 0.1009, 0.6479, 0.206], ["H", "4e", 0.0434, 0.2114, 0.7105], ["H", "4e", 0.0695, 0.0225, 0.8152], ["H", "4e", 0.1867, 0.7117, 0.0032], ["Br", "4e", 0.435, 0.1324, 0.0882], ["Cl", "4e", 0.3026, 0.029, 0.6023]], "relaxed_in": "r²SCAN+rVV10", "starting_structure": "a measured one from the Crystallography Open Database"}, "ground_state": {"method": "r²SCAN+rVV10", "program": "our DFT code", "energy_above_hull_meV_per_atom": 286, "magnetic_order": "antiferromagnetic"}, "run_times": {"this_property": ["Our DFT code, r²SCAN+rVV10 single point with density of states (92 atoms, 36 k-points, 192-point k-mesh for the density of states, spin-polarised): 8.0 min on 16 vCPUs (AMD EPYC)."]}}